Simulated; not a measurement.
{"formula": "MgB12C2", "space_group": "C2/c", "property": "spin–orbit splittings at the band edges", "method": {"name": "r²SCAN with spin–orbit coupling", "program": "dft", "known_error": "In our tests on 11 semiconductors with no atom heavier than tellurium, r²SCAN's split-off energies were typically 5% under the measured ones (in Carrier and Wei, arXiv:cond-mat/0403409), while its gaps are usually too narrow, and its spin splittings have had only one test against measurement (Sakano et al., arXiv:1205.3005)."}, "notes": ["The bands, and so the gap, were made self-consistent with spin–orbit coupling, with no atom moved.", "The crystal has an inversion, which with time reversal keeps every level twofold, so no band's spins are split.", "Coordinates of k are in the reciprocal axes of the conventional cell.", "The remaining notes are on the crystal's structure and ground state.", "The gap in r²SCAN is typically 20 to 30% too narrow, by our tests."], "values": {"r²SCAN_gap_without_the_coupling_eV": 2.67, "r²SCAN_gap_with_the_coupling_eV": 2.67, "valence_top_at": "near k = (0, 0.5, 0)", "conduction_bottom_at": "zone-boundary point k = (0, 1, 0)", "valence_spin_splitting_meV": 0, "valence_spin_splitting_coefficient_α_eV_Å": 0, "conduction_spin_splitting_meV": 0, "conduction_spin_splitting_coefficient_α_eV_Å": 0}, "structure": {"cell": {"a": 7.243, "b": 8.759, "c": 7.239, "beta": 105.33}, "sites": [["Mg", "4e", 0, 0.1672, 0.25], ["B", "8f", 0.0752, 0.2529, 0.9786], ["B", "8f", 0.103, 0.083, 0.8523], ["B", "8f", 0.1026, 0.4239, 0.8534], ["B", "8f", 0.1303, 0.3611, 0.6201], ["B", "8f", 0.1312, 0.1442, 0.6184], ["B", "8f", 0.2283, 0.2504, 0.8254], ["C", "8f", 0.2471, 0.0406, 0.4977]], "relaxed_in": "r²SCAN", "starting_structure": "a calculated one from the Open Quantum Materials Database"}, "ground_state": {"method": "r²SCAN", "program": "dft", "energy_above_hull_meV_per_atom": 0, "magnetic_order": "none"}, "notes_on_the_results": {"notes": ["Without the coupling, neither edge is a threefold level that lies clear of the other bands, so no split-off energy is given."]}, "run_times": {"this_property": ["r²SCAN+SOC single point with band energies (30 atoms, 45 k-points, with a search for the band edges over many further k-points): 19 s on 16 vCPUs (AMD EPYC)."]}}